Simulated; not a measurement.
{"material": "amorphous Ge₂₀Se₇₁S₉", "family": "selector and phase-change alloys", "design": {"base": "Se", "second": "Ge", "second_percent": 20, "third": "S", "third_percent": 9, "fourth": null, "fourth_percent": 0}, "nominal_atomic_percent": {"Ge": 20.0, "S": 9.0, "Se": 71.0}, "method": "One cell of this glass, which learned potentials quenched from the melt and DFT then relaxed. One cell's values scatter about the glass's. The melts were cooled under a load, which was chosen to bring six trial glasses near their measured densities. So fast a quench leaves more disorder than a real glass has, and the composition may really crystallise or unmix. VASP then calculated the cells in r²SCAN+rVV10 at one k-point, without spin. A cell counts as relaxed if no force is over 0.15 eV/Å. A learned potential proposes how the ions follow a strain or a field, and directions in which it slides are pinned. That can leave one cell's modulus a fifth too high. The moduli are Voigt's averages, an upper bound. Neighbours are counted within 0.4 Å of the sum of their covalent radii but not across four-membered rings, and their means are over the atoms. The mean bond length averages each kind of bond's median. The formation energy is from the elements' crystals and molecules, whose runs had their own cutoff and k-meshes, with no correction. The electrons' responses are plain r²SCAN's. The spectrum is of independent electrons on a finer mesh, with the empty bands raised by HSE06's shift. Tauc's line is fitted where α is 100,000 to 400,000 per cm. The index is at 1550 nm, from that spectrum alone. The index leaves out the defects' absorption, below the Tauc gap or under 0.25 eV in r²SCAN. A nearly gapless cell's index can be a fifth from the others'.", "check_against_measurements": {"summary": "Against measurements on chalcogenide films and glasses, this method's mean error, and its root-mean-square error in a change, were: density 3% low and 4% (32 cases, and 1 with no value); Young's modulus 14% low and 20% (32 cases); index 7% high and 11% (18 cases); dielectric constant κ 4% high and 24% (8 cases, and 2 with no value); Tauc gap 22% low and 29% (27 cases). Over amorphous materials of all sorts, they were 1% high and 2% for 50 bond lengths, and 1% high and 13% for 53 coordination numbers. Between like materials the Tauc gap did no better than predicting no change. There were too few cases to judge dielectric constant κ. No formation energy or thermal conductivity was compared.", "properties": {"density": {"bar": "met", "least_change_taken_as_resolved": "10%"}, "Young's modulus": {"bar": "missed, with an error in a change of 20%, against a bar of 13% and 44% for predicting no change", "least_change_taken_as_resolved": "22%"}, "refractive index": {"bar": "missed, with an error in a change of 11%, against a bar of 3.5% and 22% for predicting no change", "least_change_taken_as_resolved": "13%"}, "mean bond length": {"bar": "missed, with an error in a change of 2.7% among films, against a bar of 2% and 22% for predicting no change", "least_change_taken_as_resolved": "4%"}, "mean coordination number": {"bar": "missed, with an error in a change of 13% (15% among films), against a bar of 10% and 69% for predicting no change", "least_change_taken_as_resolved": "17%"}}, "failed": {"Tauc gap, between like materials": "an error in a change of 29%, against a bar of 9% and 24% for predicting no change"}}, "atoms_in_the_cell": {"Ge": 20, "S": 9, "Se": 71}, "density_g_per_cm3": 3.947, "youngs_modulus_gpa": 10.766, "mean_coordination": 2.4, "mean_bond_length_angstrom": 2.346, "formation_energy_ev_per_atom": -0.114, "bulk_modulus_gpa": 9.972, "shear_modulus_gpa": 4.078, "failures": [], "structure_from_the_learned_potential": {"cubic_cell_side_angstrom": 14.489, "positions_angstrom": {"Ge": [[4.297, 7.727, 1.116], [11.872, 6.347, 4.772], [9.068, 14.402, 11.491], [5.502, 5.134, 13.549], [11.037, 6.656, 11.664], [2.499, 10.804, 1.417], [13.394, 4.088, 11.65], [7.478, 10.916, 11.923], [2.06, 12.432, 8.137], [1.085, 6.409, 6.038], [7.015, 7.021, 3.179], [2.374, 4.786, 12.553], [11.803, 4.969, 8.676], [2.173, 9.856, 5.749], [1.558, 13.183, 14.274], [10.943, 11.466, 2.364], [8.26, 6.751, 5.89], [10.224, 8.566, 2.299], [1.815, 14.175, 11.127], [8.466, 12.795, 14.43]], "S": [[10.42, 10.017, 4.001], [9.898, 14.268, 13.545], [3.648, 4.104, 14.234], [0.698, 3.327, 12.743], [10.094, 5.475, 10.021], [7.006, 8.367, 4.958], [8.825, 10.755, 13.675], [5.518, 7.369, 13.773], [4.983, 6.257, 2.641]], "Se": [[12.921, 7.042, 8.157], [7.389, 6.089, 7.994], [13.359, 6.433, 11.925], [10.556, 3.883, 6.954], [5.48, 3.574, 6.043], [10.564, 8.994, 11.528], [13.424, 3.388, 9.397], [11.19, 6.436, 2.516], [5.557, 0.754, 10.652], [13.774, 13.717, 13.873], [4.098, 2.229, 7.361], [11.764, 1.615, 2.216], [14.03, 13.47, 11.531], [0.474, 10.852, 4.439], [5.019, 8.883, 10.682], [8.053, 5.127, 4.174], [1.889, 4.207, 3.369], [11.347, 4.396, 14.444], [10.705, 0.242, 6.569], [5.005, 2.021, 2.318], [7.322, 8.709, 11.04], [11.506, 9.824, 0.749], [1.624, 1.22, 9.328], [7.207, 0.292, 4.822], [4.174, 11.135, 5.464], [8.036, 8.206, 1.396], [13.752, 2.4, 1.275], [4.915, 9.603, 8.337], [11.518, 2.978, 12.605], [1.495, 4.095, 5.668], [10.633, 9.476, 9.252], [12.164, 4.051, 5.283], [14.307, 4.459, 2.3], [7.218, 12.398, 7.453], [13.97, 7.388, 4.612], [12.372, 11.115, 9.467], [9.89, 6.12, 13.667], [7.306, 4.105, 0.25], [7.544, 1.779, 11.324], [2.958, 7.674, 5.31], [5.725, 4.782, 11.186], [0.707, 6.565, 8.388], [5.348, 11.447, 12.769], [5.55, 0.638, 8.326], [0.755, 9.594, 2.483], [10.917, 0.635, 10.194], [7.143, 10.127, 7.855], [6.428, 1.958, 0.353], [8.449, 12.4, 10.357], [0.274, 14.058, 8.269], [4.681, 9.948, 1.856], [3.159, 13.134, 6.138], [9.382, 0.833, 8.392], [2.854, 0.322, 13.134], [12.748, 11.481, 7.204], [12.465, 0.062, 3.81], [2.051, 7.14, 12.794], [5.306, 0.008, 3.352], [5.286, 5.678, 7.058], [2.344, 13.107, 2.011], [1.975, 10.941, 13.597], [7.608, 12.518, 5.054], [10.717, 12.384, 6.366], [1.383, 10.163, 7.971], [6.204, 13.365, 13.916], [10.465, 7.561, 6.272], [3.168, 12.441, 10.224], [9.067, 12.946, 2.216], [1.963, 7.33, 0.632], [12.993, 12.653, 2.562], [3.478, 4.477, 10.473]]}}, "structure_relaxed_by_dft": {"cubic_cell_side_angstrom": 14.568, "positions_angstrom": {"Ge": [[4.321, 7.701, 1.053], [11.892, 6.442, 4.859], [9.218, 14.413, 11.604], [5.483, 5.057, 13.613], [11.117, 6.799, 11.775], [2.558, 10.817, 1.286], [13.402, 4.142, 11.805], [7.563, 10.968, 12.009], [2.067, 12.451, 8.121], [1.035, 6.522, 5.937], [6.977, 7.007, 3.214], [2.349, 4.648, 12.66], [11.932, 5.094, 8.78], [2.257, 9.931, 5.662], [1.696, 13.27, 14.283], [10.886, 11.572, 2.499], [8.245, 6.774, 5.944], [10.162, 8.643, 2.446], [1.853, 14.224, 11.129], [8.486, 12.821, 14.557]], "S": [[10.359, 10.108, 4.145], [9.974, 14.26, 13.699], [3.631, 4.095, 14.401], [0.602, 3.267, 12.881], [10.21, 5.616, 10.112], [6.978, 8.372, 4.984], [8.832, 10.765, 13.829], [5.576, 7.314, 13.823], [4.949, 6.24, 2.634]], "Se": [[13.099, 7.159, 8.342], [7.399, 6.16, 8.072], [13.414, 6.488, 12.162], [10.694, 3.957, 7.064], [5.51, 3.635, 6.138], [10.65, 9.141, 11.566], [13.52, 3.494, 9.534], [11.093, 6.486, 2.638], [5.726, 0.544, 10.641], [13.992, 13.867, 13.953], [4.218, 2.2, 7.472], [11.747, 1.683, 2.244], [14.191, 13.443, 11.636], [0.603, 10.961, 4.301], [5.072, 9.003, 10.785], [8.008, 5.124, 4.251], [1.77, 4.428, 3.127], [11.247, 4.524, 14.508], [10.889, 0.331, 6.685], [5.074, 2.059, 2.391], [7.364, 8.774, 11.094], [11.46, 9.904, 0.905], [1.602, 1.153, 9.302], [7.187, 0.29, 4.939], [4.27, 11.201, 5.477], [8.001, 8.241, 1.466], [13.653, 2.545, 1.208], [4.921, 9.687, 8.407], [11.449, 3.08, 12.674], [1.463, 4.235, 5.441], [10.791, 9.538, 9.274], [12.323, 4.17, 5.42], [14.201, 4.635, 2.198], [7.496, 12.382, 7.624], [13.923, 7.629, 4.697], [12.519, 11.203, 9.417], [9.826, 6.262, 13.697], [7.327, 4.075, 0.227], [7.656, 1.667, 11.382], [2.952, 7.725, 5.205], [5.603, 4.803, 11.217], [0.777, 6.53, 8.312], [5.406, 11.521, 12.753], [5.718, 0.566, 8.31], [0.793, 9.642, 2.382], [11.088, 0.601, 10.333], [7.139, 10.103, 7.873], [6.479, 1.92, 0.4], [8.681, 12.392, 10.474], [0.247, 14.046, 8.276], [4.723, 9.937, 1.768], [3.208, 13.178, 6.143], [9.556, 0.856, 8.522], [2.969, 0.331, 13.09], [12.849, 11.548, 7.14], [12.502, 0.147, 3.83], [2.141, 7.034, 12.728], [5.268, 0.06, 3.456], [5.278, 5.729, 7.157], [2.467, 13.115, 1.945], [2.03, 11.032, 13.537], [7.682, 12.613, 5.199], [10.847, 12.554, 6.37], [1.396, 10.182, 7.876], [6.259, 13.439, 13.945], [10.447, 7.58, 6.368], [3.187, 12.469, 10.211], [8.999, 13.034, 2.292], [1.984, 7.37, 0.467], [12.944, 12.766, 2.624], [3.449, 3.994, 10.676]]}}, "run_times": ["melt and quench on a learned NEP in LAMMPS, and an anneal on PET-MAD-S 1.6, 6 runs (100 atoms): 1,086 to 1,399 s each on 4 vCPUs (AMD EPYC).", "r²SCAN+rVV10 relaxation in VASP, 6 runs (100 atoms): 404 to 1,556 s each on 16 vCPUs (AMD EPYC).", "r²SCAN response to a field in VASP, 4 runs (100 atoms): 1,116 to 2,607 s each on 16 vCPUs (AMD EPYC, Intel Xeon).", "r²SCAN+rVV10 force constants in VASP, 4 runs (100 atoms): 572 to 783 s each on 16 vCPUs (AMD EPYC, Intel Xeon).", "r²SCAN+rVV10 elastic constants in VASP, 6 runs (100 atoms): 791 to 1,414 s each on 16 vCPUs (AMD EPYC, Intel Xeon).", "HSE06 levels in VASP, 4 runs (100 atoms): 159 to 232 s each on 16 vCPUs (AMD EPYC, Intel Xeon).", "r²SCAN optical spectrum in VASP, 4 runs (100 atoms): 421 to 996 s each on 16 vCPUs (AMD EPYC, Intel Xeon)."]}